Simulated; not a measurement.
{"formula": "Nb2Ir2InSb", "space_group": "I-42d", "property": "refractive index and optical absorption", "method": {"name": "r²SCAN by independent particles, moved to HSE06's gap, without excitons, local fields, phonons or spin–orbit coupling", "program": "dft", "known_error": "In our tests on 54 crystals with direct gaps over 1.2 eV, it missed the refractive index measured below the gap by 3% on average, while Abbe numbers were about a quarter too high, and absorption near the edge was often only half the measured."}, "notes": ["If p, d or f levels of Ir and Sb form a band edge, spin–orbit coupling mixes them, which can brighten a weak or forbidden transition, though not one that parity forbids, and can shrink the spread between polarisations.", "The onsets share the error of HSE06's gap. In our tests on nine compounds of Pd, Pt or Ir without moments, none an oxide, fluoride or chloride, HSE06 missed the measured gap by 0.3 eV on average, either way.", "The remaining notes are on the crystal's structure and ground state.", "In an intermetallic compound, boride, carbide or silicide of a transition metal, the gap in r²SCAN can be too wide as well as too narrow."], "caution": "Some of these results are doubtful; see the notes after them.", "values": {"refractive_index_at_long_wavelengths": 4.27, "electronic_permittivity": 18.2, "refractive_index_at_589_nm": 5.85, "refractive_index_at_589_nm_by_polarisation": {"across c": 5.76, "along c": 6.02}, "birefringence_at_long_wavelengths": 0.023, "birefringence_at_589_nm": 0.257, "abbe_number": null, "onset_of_direct_absorption_at_1_per_μm_eV": 1.4, "onset_above_band_gap_eV": 0.43, "onset_of_direct_absorption_at_10_per_μm_eV": 1.93, "direct_absorption_at_589_nm_per_μm": 19, "efficiency_of_an_ideal_solar_cell_0.5_μm_thick_by_direct_absorption_percent": 23.5}, "structure": {"cell": {"a": 6.198, "c": 12.418}, "sites": [["Nb", "8c", 0, 0, 0.2465], ["Ir", "8d", 0.2589, 0.25, 0.125], ["In", "4a", 0, 0, 0], ["Sb", "4b", 0, 0, 0.5]], "relaxed_in": "r²SCAN", "starting_structure": "a calculated one from the Open Quantum Materials Database"}, "ground_state": {"method": "r²SCAN", "program": "dft", "energy_above_hull_meV_per_atom": 0, "magnetic_order": "none"}, "notes_on_the_results": {"notes": ["Every transition is moved up by 0.43 eV, which makes the least direct gap 0.97 eV, as in HSE06. That is also its band gap.", "The transition across r²SCAN's least direct gap, at Γ, is weak: its Kane energy 2|p|²/m is 0.55 eV, as a mean over polarisations (0.82 across c and 0.00 along c). That is summed over the 2 transitions within about 0.03 eV of the lowest. The first transition at that point whose mean Kane energy is 1 eV or more lies 0.86 eV higher.", "Direct absorption that is under 1 per μm, but can still matter in a thick piece, begins at the least direct gap of 0.97 eV.", "Some polarisation reaches 1 per μm at 1.38 eV, and at 1.58 eV all of them do, a spread of 0.19 eV. By axis, it is first reached at 1.38 eV across c and 1.58 eV along c.", "Up to 8 eV, the mean ε₂, smoothed, has peaks of 31 at 2.6 eV and 19 at 5.0 eV.", "Light of 589 nm lies above the direct gap, so the index there is the real part of a complex one, which we haven't tested and which can change fast with the wavelength. The mean index rises by 0.4919 from 656 to 486 nm, for an Abbe number of 9.9, which doesn't count, since the crystal absorbs at or near those wavelengths.", "Sunlight (AM1.5G) offers 50.1 mA/cm² above the band gap of 0.97 eV, of which a film 500 nm thick on a mirror, with no reflection at its front, absorbs 38.0. With only the radiative loss of a perfect absorber with that gap, a film's efficiency would be 23.5%."]}, "run_times": {"this_property": ["HSE06 single point with band energies (12 atoms, 75 k-points, bands at 4 k-points): 1.8 min on 16 vCPUs (AMD EPYC).", "r²SCAN single point with independent-particle optics, 2 runs (12 atoms, 147 k-points): 28 s (1 k-point for the optics, 58 empty bands) and 11 min (87 empty bands) on 4 vCPUs (AMD EPYC).", "Together these used 73 vCPU-minutes."]}}